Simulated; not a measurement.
{"formula": "Sc4GeC2S", "space_group": "P-6m2", "property": "relaxed structure and formation energy", "method": {"name": "r²SCAN", "program": "dft", "known_error": "On alloys and other crystals with few anions or none in our tests, it missed measured formation enthalpies by 0.05 eV per atom and volumes by 1.5% on average. Its competing phases and elements may have used any of our builds. Put on one zero, their energies agreed within 0.13 meV per atom in nine of ten, but about one magnetic run in fifty ended in another state."}, "notes": ["A learned potential took the relaxation's first steps, and DFT finished it. No distortion of lower symmetry was looked for, except any that an order of spins or orbitals brings, so the crystal may be unstable against one.", "The hull is built from a list of measured and predicted phases of these elements, in the same method. Most of those were relaxed by a learned potential and then loosely by DFT, which in a few left the potential's cell as it was.", "In our tests the cohesive energies of 22 transition metals missed by 0.4 eV per atom on average, and a compound carries its elements' errors in proportion.", "The states at the Fermi level are averaged over about 0.1 eV.", "A label such as Sc1 counts that element's sites, in the structure's order.", "Our list of phases has no other structure of this formula, so none was compared."], "structure": {"cell": {"a": 3.387, "c": 12.944}, "sites": [["Sc", "2g", 0, 0, 0.363], ["Sc", "2h", "1/3", "2/3", 0.1736], ["Ge", "1a", 0, 0, 0], ["C", "2i", "2/3", "1/3", 0.2674], ["S", "1d", "1/3", "2/3", 0.5]], "relaxed_in": "r²SCAN", "before_relaxation": {"source": "a calculated one from the Open Quantum Materials Database", "space_group": "P-6m2", "cell": {"a": 3.387, "c": 12.991}, "sites": [["Sc", "2g", 0, 0, 0.3631], ["Sc", "2h", "1/3", "2/3", 0.1739], ["Ge", "1a", 0, 0, 0], ["C", "2i", "2/3", "1/3", 0.2671], ["S", "1d", "1/3", "2/3", 0.5]]}}, "values": {"formation_energy_eV_per_atom": -1.138, "energy_above_hull_meV_per_atom": 27, "cohesive_energy_eV_per_atom": 5.91, "band_gap_eV": 0.0, "states_at_fermi_level_per_eV_per_atom": 0.09, "unenhanced_sommerfeld_coefficient_mJ_per_K2_per_mol_of_atoms": 0.21, "density_g_per_cm3": 3.98, "volume_Å3_per_atom": 16.07, "magnetic_order": "none", "dimensions_of_bonding": 3, "is_polar": false, "nearest_neighbours_Å": {"Sc–C": 2.3, "Sc–S": 2.64, "Sc–Ge": 2.98}, "neighbours": {"Sc1": "3 C at 2.31 Å, 3 S at 2.64 Å and 10 Sc (3 at 3.14, 6 at 3.39 and 1 at 3.55 Å) [ScC₃S₃ octahedron, angles 80 to 94°]", "Sc2": "3 C at 2.30 Å, 3 Ge at 2.98 Å and 9 Sc (3 at 3.14 and 6 at 3.39 Å)", "Ge": "6 Sc at 2.98 Å", "C": "6 Sc (3 at 2.30 and 3 at 2.31 Å)", "S": "6 Sc at 2.64 Å"}, "shortest_distances_of_other_pairs_Å": {"Ge–Ge": 3.39}, "lowest_mixture_of_other_formulas": [{"formula": "Sc2CS", "space_group": "R-3m", "share_of_atoms": 0.5, "formation_energy_eV_per_atom": -1.551, "structure_is_from": "Alexandria"}, {"formula": "Sc4Ge2C", "space_group": "I4/mmm", "share_of_atoms": 0.438, "formation_energy_eV_per_atom": -0.89, "structure_is_from": "OQMD"}, {"formula": "C", "share_of_atoms": 0.062}], "energy_above_that_mixture_meV_per_atom": 27}, "notes_on_the_results": {"notes": ["Through its 3 C and 3 S, Sc1 shares a face with 1 Sc, edges with 9 Sc, and corners with 9 Sc (Sc–C/S–Sc 137 to 180°). Through its 3 C, Sc2 shares edges with 3 Sc, and corners with 9 Sc (Sc–C–Sc 95 to 180°). That count leaves out Ge.", "The formation energy is relative to hcp Sc (ferromagnetic in r²SCAN, unlike the real metal; the moments lower that metal by about 40 meV per Sc atom), diamond Ge, graphite and orthorhombic S₈.", "No lower state came from starting with parallel spins. The first, coarse run had moments, which died in the relaxation."]}, "run_times": {"relaxation_and_ground_state": ["The learned potential PET-MAD, first guess at the structure, which DFT may not use (8 atoms): 14 s on 4 vCPUs (AMD EPYC).", "r²SCAN single point, 5 runs (8 atoms): from 8 s (363 k-points, light settings) to 15 s (363 k-points, spin-polarised, light settings) on 4 vCPUs (AMD EPYC), summing to 59 s.", "r²SCAN relaxation, 2 runs (8 atoms, 363 k-points, spin-polarised, 6 steps): 13 s each on 16 vCPUs (AMD EPYC).", "r²SCAN single point with band energies (8 atoms, 432 k-points, bands at 144 k-points): 26 s on 4 vCPUs (AMD EPYC).", "Together these used 14 vCPU-minutes."]}}